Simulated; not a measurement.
{"material": "amorphous Si₁O₁.₇₁N₀.₁₉ on SiGe₃", "family": "amorphous insulators on silicon, germanium and other cubic channels", "design": {"channel": "SiGe3", "host": "Si", "guest": null, "share": 0.1, "nitrogen": 0.1}, "what": "one periodic stack of amorphous Si₁O₁.₇₁N₀.₁₉ and SiGe₃(001), with two interfaces", "formula": "Ge64N10O97Si72", "method": "A stack is periodic, with two abrupt interfaces on SiGe₃(001), and has no native oxide, interlayer, hydrogen or fixed charge. The insulator has just enough extra anions to take the electrons of the faces' cut bonds. The channel is an unstrained, ordered cell of eight atoms, and not a random alloy. The insulator was melted and quenched between the faces by the learned potential PET-MAD, with every mass set to 25 u, under restraints that keep the channel whole, its back bonds free of anions, the anions apart and the film unpolarised. Then r²SCAN relaxed it for up to about eight steps at one k-point, with the channel's inner planes held, and lined up the two sides by the potentials at their atoms. The insulator's edges are medians over 6 cells of the glass alone, which PET-MAD quenched and r²SCAN relaxed. They are from PBE0 with 1/ε∞ of exact exchange, in one snapshot of PET-MAD's zero-point and 300 K vibrations. The channel's edges are HSE06's at r²SCAN's lattice, with the valence edge raised as spin–orbit coupling raises r²SCAN's. The code is our DFT code, but for the channel's lattice and spin–orbit shift and the glass's ε∞, which are VASP's.", "check_against_measurements": {"summary": "This method failed its check, against internal photoemission from one group on 12 channels and photoemission from seven groups on silicon. Between channels, a change in the insulator's conduction edge over the channel's valence edge was 0.68 eV off (root mean square), where 0.5 was allowed and predicting no change gives 0.70. A change of insulator was 0.69 eV off for electrons, against 0.64, and 0.87 for holes, against 0.92. Without silica, both were about twice as far off as predicting no change. Against internal photoemission, the conduction edges of insulators other than silica lay 0.5 eV too low on silicon, on average, and 0.5 eV too high on germanium. Barriers for holes were 0.7 eV too high on average, and Al₂O₃'s and HfO₂'s on silicon 0.9 to 2.3 eV too high. Nine of the alloy channels weren't compared, SiGe among them. The channel's gap, which the barrier for electrons subtracts, is unchecked, as are the density, the permittivity and the bonds.", "properties": {}}, "caveats": ["The potential feels no long-range field, and it sets where the ions near the interface end up, and so the interface's dipole. Melting eight pairs again in r²SCAN moved their mean barriers by up to 0.7 eV, and the standard errors leave that out.", "A stack has a gap if r²SCAN gives it over 0.3 eV at its one k-point. The others are averaged in, and the mean is unsound if they are the majority.", "By our own rule, a cell is partly crystallised if its cations' strongest Bragg peak is over half a perfect crystal's. Glassy ones have 0.15 to 0.4 of it, and some lie between.", "The hybrid's gaps of these glasses can miss those of real films by about 2 eV either way. Silica's is 9.9 eV against a measured 8.9 (Afanas'ev and Stesmans, 2000)."], "this_stack": {"electron_barrier_ev": null, "hole_barrier_ev": null, "r2scan_gap_at_one_k_point_ev": 0.018}, "mean_of_all_stacks": {"electron_barrier_ev": null, "hole_barrier_ev": null, "percent_with_a_gap": 30.0}, "partly_crystallised": false, "strongest_bragg_peak_of_the_cations": 0.183, "mean_atom_of_the_channel_faces": {"bonds_to_insulator_anions": 1.875, "bonds_to_insulator_cations": 0.062, "bonds_along_the_face": 0.0, "share_with_under_four_bonds": 0.188}, "largest_force_left_ev_angstrom": 0.097, "quench_ps": 13.8, "structure_from_learned_potential": {"lattice_angstrom": [[11.229, 0.0, 0.0], [0.0, 11.229, 0.0], [0.0, 0.0, 32.554]], "sites_fractional": [["Ge", 0.979, 0.9926, 0.4218], ["Ge", 0.2864, 0.2781, 0.4169], ["Ge", 0.0103, 0.5254, 0.4325], ["Ge", 0.2269, 0.7447, 0.4214], ["Ge", 0.5415, 0.0154, 0.4467], ["Ge", 0.7867, 0.3266, 0.442], ["Ge", 0.4915, 0.4835, 0.4277], ["Ge", 0.7688, 0.7716, 0.4267], ["Ge", 0.3862, 0.1027, 0.389], ["Ge", 0.3789, 0.6284, 0.3868], ["Ge", 0.8506, 0.1453, 0.3925], ["Ge", 0.8669, 0.6201, 0.386], ["Si", 0.1194, 0.3811, 0.3885], ["Si", 0.1215, 0.8861, 0.3809], ["Si", 0.6332, 0.3679, 0.3893], ["Si", 0.6269, 0.8911, 0.3896], ["Si", 0.2507, 0.0038, 0.3429], ["Si", 0.2497, 0.5011, 0.3458], ["Si", 0.7497, 0.0076, 0.3461], ["Si", 0.7438, 0.4943, 0.3452], ["Ge", 0.9963, 0.2489, 0.3475], ["Ge", 0.9976, 0.7486, 0.3441], ["Ge", 0.5009, 0.2486, 0.3466], ["Ge", 0.5056, 0.7584, 0.3468], ["Ge", 0.1264, 0.1236, 0.3018], ["Ge", 0.3736, 0.3764, 0.3018], ["Ge", 0.1264, 0.6236, 0.3018], ["Ge", 0.3736, 0.8764, 0.3018], ["Ge", 0.6264, 0.1236, 0.3018], ["Ge", 0.8736, 0.3764, 0.3018], ["Ge", 0.6264, 0.6236, 0.3018], ["Ge", 0.8736, 0.8764, 0.3018], ["Ge", 0.0014, 0.9986, 0.2577], ["Ge", 0.2486, 0.2514, 0.2577], ["Ge", 0.0014, 0.4986, 0.2577], ["Ge", 0.2486, 0.7514, 0.2577], ["Ge", 0.5014, 0.9986, 0.2577], ["Ge", 0.7486, 0.2514, 0.2577], ["Ge", 0.5014, 0.4986, 0.2577], ["Ge", 0.7486, 0.7514, 0.2577], ["Ge", 0.3736, 0.1236, 0.2146], ["Ge", 0.3736, 0.6236, 0.2146], ["Ge", 0.8736, 0.1236, 0.2146], ["Ge", 0.8736, 0.6236, 0.2146], ["Si", 0.1264, 0.3764, 0.2146], ["Si", 0.1264, 0.8764, 0.2146], ["Si", 0.6264, 0.3764, 0.2146], ["Si", 0.6264, 0.8764, 0.2146], ["Si", 0.2486, 0.9986, 0.1725], ["Si", 0.2486, 0.4986, 0.1725], ["Si", 0.7486, 0.9986, 0.1725], ["Si", 0.7486, 0.4986, 0.1725], ["Ge", 0.0014, 0.2514, 0.1725], ["Ge", 0.0014, 0.7514, 0.1725], ["Ge", 0.5014, 0.2514, 0.1725], ["Ge", 0.5014, 0.7514, 0.1725], ["Ge", 0.1264, 0.1236, 0.1294], ["Ge", 0.3736, 0.3764, 0.1294], ["Ge", 0.1264, 0.6236, 0.1294], ["Ge", 0.3736, 0.8764, 0.1294], ["Ge", 0.6264, 0.1236, 0.1294], ["Ge", 0.8736, 0.3764, 0.1294], ["Ge", 0.6264, 0.6236, 0.1294], ["Ge", 0.8736, 0.8764, 0.1294], ["Ge", 0.0052, 0.9973, 0.0822], ["Ge", 0.2493, 0.25, 0.0826], ["Ge", 0.9995, 0.4961, 0.083], ["Ge", 0.2508, 0.7488, 0.0858], ["Ge", 0.4989, 0.004, 0.0867], ["Ge", 0.7542, 0.2542, 0.0843], ["Ge", 0.5042, 0.4952, 0.0851], ["Ge", 0.755, 0.751, 0.0848], ["Ge", 0.3815, 0.1242, 0.0389], ["Ge", 0.3709, 0.6149, 0.0442], ["Ge", 0.8818, 0.1323, 0.0397], ["Ge", 0.8718, 0.6232, 0.0379], ["Si", 0.1229, 0.3713, 0.039], ["Si", 0.1423, 0.8746, 0.0397], ["Si", 0.6429, 0.3926, 0.0407], ["Si", 0.6324, 0.8874, 0.0472], ["Si", 0.3037, 0.9557, 0.9991], ["Si", 0.2326, 0.5118, 0.9998], ["Si", 0.7248, 0.0318, 0.0043], ["Si", 0.7137, 0.5497, 0.9922], ["Ge", 0.9733, 0.2807, 0.9915], ["Ge", 0.0332, 0.7241, 0.9997], ["Ge", 0.5342, 0.2508, 0.001], ["Ge", 0.5073, 0.7515, 0.0114], ["O", 0.9431, 0.1611, 0.8793], ["O", 0.5193, 0.1793, 0.4524], ["O", 0.0176, 0.7013, 0.8019], ["Si", 0.4947, 0.5771, 0.7256], ["O", 0.0495, 0.1934, 0.9522], ["O", 0.3499, 0.2121, 0.8385], ["Si", 0.5983, 0.1878, 0.4946], ["Si", 0.3837, 0.3657, 0.9331], ["Si", 0.5679, 0.2071, 0.6459], ["Si", 0.453, 0.2493, 0.8046], ["Si", 0.9789, 0.0469, 0.5112], ["O", 0.5636, 0.702, 0.6227], ["O", 0.6299, 0.9175, 0.767], ["O", 0.5272, 0.9174, 0.5936], ["N", 0.0629, 0.056, 0.7128], ["Si", 0.9247, 0.3672, 0.6799], ["O", 0.7855, 0.7163, 0.5944], ["O", 0.1595, 0.3705, 0.7578], ["O", 0.4933, 0.8959, 0.6696], ["Si", 0.3785, 0.8368, 0.494], ["O", 0.8528, 0.4358, 0.7157], ["O", 0.4494, 0.6086, 0.8413], ["O", 0.8323, 0.8523, 0.8968], ["O", 0.3458, 0.8356, 0.5421], ["Si", 0.6539, 0.9783, 0.6041], ["O", 0.6431, 0.1097, 0.6206], ["Si", 0.7373, 0.9395, 0.9189], ["O", 0.4978, 0.1324, 0.682], ["O", 0.0457, 0.059, 0.4673], ["Si", 0.7715, 0.0148, 0.5194], ["N", 0.8651, 0.1397, 0.5265], ["O", 0.5468, 0.1396, 0.7955], ["Si", 0.4835, 0.8212, 0.6273], ["O", 0.7243, 0.9659, 0.5622], ["N", 0.5324, 0.3676, 0.8254], ["O", 0.8685, 0.8404, 0.7623], ["O", 0.0122, 0.566, 0.57], ["O", 0.0238, 0.693, 0.7233], ["O", 0.5647, 0.5333, 0.473], ["O", 0.8864, 0.9323, 0.5077], ["O", 0.6755, 0.5065, 0.6063], ["O", 0.4968, 0.7242, 0.7297], ["Si", 0.1472, 0.991, 0.681], ["O", 0.6312, 0.1295, 0.9856], ["O", 0.1586, 0.3421, 0.8718], ["Si", 0.2983, 0.0978, 0.92], ["O", 0.1356, 0.2386, 0.5791], ["Si", 0.0096, 0.4827, 0.5288], ["O", 0.6026, 0.887, 0.9188], ["O", 0.7469, 0.4135, 0.7884], ["O", 0.7697, 0.5076, 0.9484], ["Si", 0.0387, 0.7365, 0.6765], ["O", 0.24, 0.7301, 0.83], ["O", 0.9032, 0.7669, 0.663], ["Si", 0.4208, 0.2242, 0.5713], ["O", 0.4191, 0.9651, 0.4769], ["N", 0.3154, 0.4127, 0.6981], ["Si", 0.9723, 0.8439, 0.9112], ["O", 0.959, 0.232, 0.7587], ["O", 0.2997, 0.4516, 0.961], ["O", 0.8235, 0.0524, 0.7295], ["Si", 0.3812, 0.7352, 0.8377], ["Si", 0.1279, 0.5775, 0.601], ["O", 0.7834, 0.2896, 0.9194], ["O", 0.32, 0.4509, 0.8054], ["O", 0.9804, 0.7588, 0.9504], ["O", 0.1057, 0.5666, 0.8606], ["O", 0.403, 0.8557, 0.9854], ["O", 0.9126, 0.3783, 0.5324], ["Si", 0.202, 0.3861, 0.6629], ["O", 0.1337, 0.623, 0.4294], ["O", 0.7169, 0.7192, 0.4753], ["O", 0.1309, 0.1956, 0.8099], ["Si", 0.2077, 0.2178, 0.8507], ["O", 0.9058, 0.2238, 0.6824], ["O", 0.7329, 0.068, 0.8965], ["Si", 0.8049, 0.4297, 0.9084], ["O", 0.3911, 0.2819, 0.7613], ["O", 0.9334, 0.911, 0.6018], ["Si", 0.0507, 0.4344, 0.8613], ["Si", 0.8016, 0.1884, 0.8841], ["O", 0.0654, 0.3992, 0.6801], ["N", 0.6591, 0.0458, 0.4873], ["Si", 0.4945, 0.8445, 0.7565], ["Si", 0.2713, 0.7765, 0.5786], ["Si", 0.8096, 0.2798, 0.5338], ["O", 0.7654, 0.0248, 0.8069], ["O", 0.9441, 0.4417, 0.8954], ["O", 0.3467, 0.7876, 0.6205], ["Si", 0.0634, 0.9527, 0.5892], ["O", 0.7419, 0.299, 0.5776], ["O", 0.3276, 0.233, 0.9333], ["Si", 0.9451, 0.1375, 0.7205], ["O", 0.4094, 0.8119, 0.8788], ["Si", 0.6208, 0.0249, 0.8085], ["Si", 0.7366, 0.3815, 0.6188], ["Si", 0.1033, 0.6982, 0.8416], ["Si", 0.4268, 0.0084, 0.6913], ["O", 0.4269, 0.9606, 0.7387], ["Si", 0.045, 0.1123, 0.9114], ["O", 0.869, 0.4078, 0.6358], ["O", 0.5112, 0.3427, 0.9558], ["N", 0.6207, 0.5144, 0.7276], ["O", 0.1418, 0.4224, 0.5287], ["O", 0.7404, 0.243, 0.843], ["O", 0.2513, 0.0173, 0.9579], ["Si", 0.8384, 0.8208, 0.6234], ["O", 0.1462, 0.8408, 0.5856], ["N", 0.3498, 0.5257, 0.7235], ["O", 0.2895, 0.0174, 0.6779], ["O", 0.6619, 0.3129, 0.6554], ["O", 0.2311, 0.6412, 0.5727], ["O", 0.8243, 0.6183, 0.7617], ["O", 0.258, 0.7957, 0.4712], ["N", 0.1942, 0.4459, 0.6129], ["Si", 0.685, 0.3741, 0.8306], ["O", 0.0923, 0.6422, 0.6437], ["O", 0.372, 0.3849, 0.4434], ["O", 0.3293, 0.1188, 0.5885], ["O", 0.3392, 0.3312, 0.5537], ["Si", 0.7564, 0.4953, 0.747], ["O", 0.4386, 0.8092, 0.7996], ["O", 0.7792, 0.9548, 0.9662], ["Si", 0.6612, 0.6415, 0.5915], ["N", 0.7074, 0.2945, 0.4936], ["O", 0.1266, 0.8502, 0.6732], ["O", 0.0125, 0.9767, 0.9235], ["N", 0.1819, 0.1095, 0.8866], ["O", 0.6114, 0.6508, 0.9837], ["O", 0.9836, 0.5477, 0.4857], ["O", 0.4195, 0.0363, 0.9034], ["Si", 0.4948, 0.9235, 0.8884], ["Si", 0.0612, 0.299, 0.7844], ["O", 0.0526, 0.7948, 0.8738], ["Si", 0.9339, 0.7088, 0.7621], ["O", 0.9994, 0.3923, 0.8169], ["O", 0.4797, 0.2705, 0.6134], ["O", 0.5164, 0.1883, 0.5365], ["O", 0.5621, 0.9595, 0.8459], ["O", 0.1244, 0.0425, 0.6259], ["Si", 0.4211, 0.4659, 0.8409], ["Si", 0.5982, 0.6588, 0.4951], ["O", 0.4867, 0.7458, 0.4855], ["O", 0.075, 0.0264, 0.5475], ["O", 0.7213, 0.4626, 0.8689], ["O", 0.7277, 0.9021, 0.6381], ["Si", 0.205, 0.3634, 0.5684], ["O", 0.8992, 0.8583, 0.4331], ["O", 0.6162, 0.6435, 0.5441], ["Si", 0.7895, 0.956, 0.7633], ["Si", 0.3029, 0.3996, 0.7542], ["Si", 0.2088, 0.1616, 0.6126], ["O", 0.3926, 0.4288, 0.8886], ["O", 0.1404, 0.6132, 0.9841], ["O", 0.2278, 0.2428, 0.6527]]}, "structure_after_r2scan": {"lattice_angstrom": [[11.229, 0.0, 0.0], [0.0, 11.229, 0.0], [0.0, 0.0, 32.554]], "sites_fractional": [["Ge", 0.9779, 0.9886, 0.4221], ["Ge", 0.289, 0.275, 0.4171], ["Ge", 0.0116, 0.5215, 0.4318], ["Ge", 0.2264, 0.7416, 0.4218], ["Ge", 0.5384, 0.0067, 0.4483], ["Ge", 0.7814, 0.3237, 0.444], ["Ge", 0.4913, 0.4806, 0.4272], ["Ge", 0.7698, 0.7676, 0.4278], ["Ge", 0.3861, 0.1018, 0.3874], ["Ge", 0.3788, 0.6272, 0.3867], ["Ge", 0.8492, 0.1434, 0.3939], ["Ge", 0.8661, 0.6165, 0.3861], ["Si", 0.1193, 0.3764, 0.3885], ["Si", 0.1222, 0.8846, 0.3816], ["Si", 0.6322, 0.365, 0.3892], ["Si", 0.6263, 0.8888, 0.3911], ["Si", 0.2494, 0.0022, 0.3427], ["Si", 0.2492, 0.4992, 0.346], ["Si", 0.7497, 0.0063, 0.3471], ["Si", 0.7426, 0.4925, 0.3448], ["Ge", 0.995, 0.2462, 0.3474], ["Ge", 0.9973, 0.7471, 0.3448], ["Ge", 0.5007, 0.2494, 0.3462], ["Ge", 0.506, 0.7575, 0.3468], ["Ge", 0.1264, 0.1236, 0.3018], ["Ge", 0.3736, 0.3764, 0.3018], ["Ge", 0.1264, 0.6236, 0.3018], ["Ge", 0.3736, 0.8764, 0.3018], ["Ge", 0.6264, 0.1236, 0.3018], ["Ge", 0.8736, 0.3764, 0.3018], ["Ge", 0.6264, 0.6236, 0.3018], ["Ge", 0.8736, 0.8764, 0.3018], ["Ge", 0.0014, 0.9986, 0.2577], ["Ge", 0.2486, 0.2514, 0.2577], ["Ge", 0.0014, 0.4986, 0.2577], ["Ge", 0.2486, 0.7514, 0.2577], ["Ge", 0.5014, 0.9986, 0.2577], ["Ge", 0.7486, 0.2514, 0.2577], ["Ge", 0.5014, 0.4986, 0.2577], ["Ge", 0.7486, 0.7514, 0.2577], ["Ge", 0.3736, 0.1236, 0.2146], ["Ge", 0.3736, 0.6236, 0.2146], ["Ge", 0.8736, 0.1236, 0.2146], ["Ge", 0.8736, 0.6236, 0.2146], ["Si", 0.1264, 0.3764, 0.2146], ["Si", 0.1264, 0.8764, 0.2146], ["Si", 0.6264, 0.3764, 0.2146], ["Si", 0.6264, 0.8764, 0.2146], ["Si", 0.2486, 0.9986, 0.1725], ["Si", 0.2486, 0.4986, 0.1725], ["Si", 0.7486, 0.9986, 0.1725], ["Si", 0.7486, 0.4986, 0.1725], ["Ge", 0.0014, 0.2514, 0.1725], ["Ge", 0.0014, 0.7514, 0.1725], ["Ge", 0.5014, 0.2514, 0.1725], ["Ge", 0.5014, 0.7514, 0.1725], ["Ge", 0.1264, 0.1236, 0.1294], ["Ge", 0.3736, 0.3764, 0.1294], ["Ge", 0.1264, 0.6236, 0.1294], ["Ge", 0.3736, 0.8764, 0.1294], ["Ge", 0.6264, 0.1236, 0.1294], ["Ge", 0.8736, 0.3764, 0.1294], ["Ge", 0.6264, 0.6236, 0.1294], ["Ge", 0.8736, 0.8764, 0.1294], ["Ge", 0.0076, 0.9941, 0.0829], ["Ge", 0.2514, 0.2456, 0.0834], ["Ge", 0.9993, 0.4938, 0.0836], ["Ge", 0.2523, 0.7452, 0.086], ["Ge", 0.4994, 0.0023, 0.0872], ["Ge", 0.7546, 0.2526, 0.0847], ["Ge", 0.5052, 0.4928, 0.0858], ["Ge", 0.7568, 0.748, 0.0856], ["Ge", 0.3793, 0.1191, 0.0389], ["Ge", 0.37, 0.6079, 0.0439], ["Ge", 0.8758, 0.1223, 0.0408], ["Ge", 0.8714, 0.6188, 0.0383], ["Si", 0.1235, 0.3667, 0.0405], ["Si", 0.1407, 0.869, 0.0398], ["Si", 0.6394, 0.3866, 0.041], ["Si", 0.6308, 0.8811, 0.0484], ["Si", 0.3018, 0.9497, 0.0006], ["Si", 0.2306, 0.5039, 0.0003], ["Si", 0.7198, 0.023, 0.0051], ["Si", 0.7134, 0.5407, 0.9938], ["Ge", 0.9817, 0.261, 0.9946], ["Ge", 0.0329, 0.7172, 0.0007], ["Ge", 0.5315, 0.2436, 0.002], ["Ge", 0.5071, 0.7452, 0.0129], ["O", 0.937, 0.1451, 0.8821], ["O", 0.5112, 0.1693, 0.4539], ["O", 0.0131, 0.6947, 0.802], ["Si", 0.4866, 0.5618, 0.7261], ["O", 0.0486, 0.1757, 0.9542], ["O", 0.3404, 0.1955, 0.839], ["Si", 0.5901, 0.1804, 0.496], ["Si", 0.3786, 0.3531, 0.9334], ["Si", 0.5567, 0.1979, 0.6488], ["Si", 0.4449, 0.2313, 0.8055], ["Si", 0.9756, 0.0443, 0.511], ["O", 0.5573, 0.6932, 0.6227], ["O", 0.6206, 0.9004, 0.7669], ["O", 0.5341, 0.91, 0.5939], ["N", 0.0505, 0.0384, 0.7102], ["Si", 0.9131, 0.352, 0.6804], ["O", 0.7775, 0.7026, 0.5932], ["O", 0.152, 0.3491, 0.7592], ["O", 0.4923, 0.89, 0.6701], ["Si", 0.3797, 0.8237, 0.4931], ["O", 0.844, 0.4182, 0.7172], ["O", 0.4438, 0.5921, 0.8404], ["O", 0.826, 0.8387, 0.8983], ["O", 0.3588, 0.811, 0.5418], ["Si", 0.6578, 0.9738, 0.607], ["O", 0.6399, 0.0979, 0.6286], ["Si", 0.7311, 0.9261, 0.9204], ["O", 0.4829, 0.1255, 0.6847], ["O", 0.045, 0.0539, 0.4677], ["Si", 0.769, 0.017, 0.5205], ["N", 0.8652, 0.1421, 0.5247], ["O", 0.5379, 0.1201, 0.7976], ["Si", 0.4829, 0.8164, 0.6272], ["O", 0.7312, 0.9825, 0.5659], ["N", 0.5246, 0.3487, 0.8268], ["O", 0.8586, 0.8228, 0.7612], ["O", 0.0169, 0.563, 0.5693], ["O", 0.0176, 0.6758, 0.7236], ["O", 0.566, 0.5265, 0.4726], ["O", 0.8805, 0.9317, 0.5082], ["O", 0.6647, 0.4951, 0.6043], ["O", 0.4831, 0.7092, 0.7294], ["Si", 0.1386, 0.9726, 0.6798], ["O", 0.6282, 0.122, 0.9867], ["O", 0.1493, 0.3254, 0.8716], ["Si", 0.295, 0.0842, 0.9198], ["O", 0.1247, 0.2199, 0.5802], ["Si", 0.0041, 0.4773, 0.5289], ["O", 0.5963, 0.8736, 0.9209], ["O", 0.7386, 0.398, 0.7901], ["O", 0.7669, 0.4948, 0.9499], ["Si", 0.0331, 0.7175, 0.6766], ["O", 0.2342, 0.7136, 0.8321], ["O", 0.8978, 0.7429, 0.662], ["Si", 0.411, 0.2079, 0.5721], ["O", 0.4106, 0.9551, 0.476], ["N", 0.3045, 0.3938, 0.6987], ["Si", 0.966, 0.828, 0.9124], ["O", 0.9505, 0.2112, 0.7582], ["O", 0.2948, 0.4381, 0.962], ["O", 0.8122, 0.0357, 0.7288], ["Si", 0.3759, 0.719, 0.8382], ["Si", 0.1293, 0.5636, 0.6019], ["O", 0.778, 0.2748, 0.9217], ["O", 0.3128, 0.433, 0.8056], ["O", 0.9716, 0.7433, 0.9519], ["O", 0.0944, 0.5491, 0.8589], ["O", 0.402, 0.8508, 0.9877], ["O", 0.8939, 0.3874, 0.534], ["Si", 0.1908, 0.3672, 0.6634], ["O", 0.1318, 0.6197, 0.4257], ["O", 0.7218, 0.7103, 0.4763], ["O", 0.1198, 0.1746, 0.8107], ["Si", 0.1984, 0.2005, 0.8508], ["O", 0.8925, 0.2088, 0.682], ["O", 0.7254, 0.0542, 0.8979], ["Si", 0.7977, 0.4148, 0.9097], ["O", 0.3837, 0.263, 0.762], ["O", 0.9358, 0.8841, 0.6001], ["Si", 0.0407, 0.4166, 0.8606], ["Si", 0.7956, 0.1741, 0.886], ["O", 0.0545, 0.3812, 0.6809], ["N", 0.6522, 0.0386, 0.4896], ["Si", 0.4837, 0.8291, 0.7564], ["Si", 0.2762, 0.7622, 0.5781], ["Si", 0.8018, 0.2777, 0.5344], ["O", 0.7585, 0.0068, 0.8064], ["O", 0.9361, 0.4248, 0.8954], ["O", 0.3444, 0.7895, 0.6206], ["Si", 0.0621, 0.9331, 0.5869], ["O", 0.735, 0.2848, 0.579], ["O", 0.3251, 0.2194, 0.933], ["Si", 0.9336, 0.12, 0.7191], ["O", 0.4069, 0.7933, 0.8797], ["Si", 0.6141, 0.0056, 0.8089], ["Si", 0.7249, 0.3714, 0.6191], ["Si", 0.0962, 0.6831, 0.842], ["Si", 0.4179, 0.9973, 0.6923], ["O", 0.4167, 0.946, 0.7393], ["Si", 0.0411, 0.095, 0.9129], ["O", 0.8563, 0.3982, 0.6371], ["O", 0.5062, 0.3328, 0.9564], ["N", 0.6151, 0.5051, 0.7298], ["O", 0.1284, 0.4021, 0.5294], ["O", 0.7352, 0.2281, 0.8449], ["O", 0.2496, 0.0067, 0.9587], ["Si", 0.8362, 0.8022, 0.6227], ["O", 0.1494, 0.8261, 0.5794], ["N", 0.3438, 0.5048, 0.724], ["O", 0.2809, 1.0, 0.6782], ["O", 0.647, 0.3088, 0.6562], ["O", 0.2408, 0.6242, 0.5769], ["O", 0.8228, 0.5987, 0.7644], ["O", 0.2564, 0.7784, 0.4732], ["N", 0.184, 0.4268, 0.6133], ["Si", 0.677, 0.3578, 0.8321], ["O", 0.0922, 0.6237, 0.645], ["O", 0.3711, 0.3839, 0.4433], ["O", 0.321, 0.101, 0.5891], ["O", 0.327, 0.3127, 0.5544], ["Si", 0.75, 0.4796, 0.7488], ["O", 0.4298, 0.7948, 0.8], ["O", 0.7745, 0.9453, 0.9673], ["Si", 0.6515, 0.6314, 0.5906], ["N", 0.697, 0.2886, 0.495], ["O", 0.1197, 0.8317, 0.6725], ["O", 0.0095, 0.9596, 0.9254], ["N", 0.1761, 0.0939, 0.8876], ["O", 0.613, 0.6435, 0.9857], ["O", 0.9884, 0.5424, 0.4853], ["O", 0.4144, 0.0204, 0.9026], ["Si", 0.4907, 0.9063, 0.8889], ["Si", 0.0515, 0.2775, 0.7844], ["O", 0.0459, 0.7761, 0.8756], ["Si", 0.9281, 0.6935, 0.7624], ["O", 0.9885, 0.3706, 0.8169], ["O", 0.4699, 0.2532, 0.6142], ["O", 0.508, 0.1765, 0.5376], ["O", 0.562, 0.9375, 0.8469], ["O", 0.1192, 0.0209, 0.625], ["Si", 0.4139, 0.4495, 0.8408], ["Si", 0.5988, 0.653, 0.4939], ["O", 0.4924, 0.7422, 0.4805], ["O", 0.0689, 0.0162, 0.5474], ["O", 0.7111, 0.4462, 0.8709], ["O", 0.7321, 0.8898, 0.6385], ["Si", 0.1927, 0.3443, 0.5689], ["O", 0.8998, 0.8542, 0.4344], ["O", 0.6057, 0.6391, 0.5434], ["Si", 0.78, 0.9387, 0.7624], ["Si", 0.2948, 0.3805, 0.7547], ["Si", 0.2, 0.143, 0.6131], ["O", 0.3848, 0.417, 0.889], ["O", 0.1409, 0.6074, 0.9849], ["O", 0.2157, 0.2235, 0.6534]]}, "definitions": "The barrier for holes is the channel's valence edge less the insulator's, and that for electrons is the insulator's conduction edge less the channel's. By our own rule, the glass's valence edge passes over one filled level for every 20 anions, which in oxides usually puts it 0.2 to 0.7 eV under the highest, and with nitrogen can put it further. Its conduction edge passes over up to as many empty levels that are spread over fewer than ten atoms.", "notes_on_the_results": {"why_null": "Most of this design's stacks have no gap, so charge can cross their interfaces and pin the line-up. The mean barriers are left null, as are those of each stack with no gap."}, "run_times": ["r²SCAN and HSE06 on the channel's crystal in our DFT code (8 atoms): 227 s on 16 vCPUs (AMD EPYC).", "melt, quench and vibrations of the glass with PET-MAD, 6 runs (119 atoms): 1,652 to 2,579 s each on 4 vCPUs (AMD EPYC).", "r²SCAN relaxation of the glass in our DFT code, 6 runs (119 atoms): 101 to 241 s each on 16 vCPUs (AMD EPYC, Intel Xeon).", "levels of the glass in our DFT code, once with HSE06 and twice with dielectric-dependent PBE0, 6 runs (119 atoms): 208 to 285 s each on 16 vCPUs (AMD EPYC).", "melt and quench of the insulator on the channel with PET-MAD, 10 runs (243 atoms): 519 to 1,297 s each on 16 vCPUs (AMD EPYC, Intel Xeon).", "r²SCAN relaxation of the stack in our DFT code, 10 runs (243 atoms): 213 to 541 s each on 16 vCPUs (AMD EPYC, Intel Xeon)."]}